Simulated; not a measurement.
{"formula": "NiPt2S4", "space_group": "Fd-3m", "property": "band gap under pressure", "method": {"name": "r²SCAN, from cells of slightly less and more volume with the shape and atoms relaxed, at 0 K", "program": "dft", "known_error": "In our tests of r²SCAN on nine mostly stiff crystals without moments, the gap's dE/d ln V was on average 1.0 eV from the measured one and its dE/dP 7 meV per GPa, though a soft crystal's error per GPa can be many times that."}, "notes": ["The slopes leave out spin–orbit coupling, which can change them."], "caution": "The crystal's structure or ground state is in some doubt; see the notes after the results.", "values": {"gap_slope_with_pressure_meV_per_GPa": 15.5, "gap_slope_with_log_volume_eV": -2.07, "least_direct_gap_slope_with_log_volume_eV": -2.42, "hydrostatic_bulk_modulus_GPa": 133}, "structure": {"origin_choice": 2, "cell": {"a": 9.801}, "sites": [["Ni", "8a", 0.125, 0.125, 0.125], ["Pt", "16d", 0.5, 0.5, 0.5], ["S", "32e", 0.2548, 0.2548, 0.2548]], "relaxed_in": "r²SCAN", "starting_structure": "a calculated one from the Alexandria database"}, "ground_state": {"method": "r²SCAN", "program": "dft", "energy_above_hull_meV_per_atom": 43, "band_gap_eV": 0.19, "band_gap_with_spin_orbit_eV": 0.21, "magnetic_order": "none"}, "notes_on_the_results": {"notes": ["With 1% less and more volume (steps of 0.01 in ln V), and the shape and atoms relaxed, the pressure changes by +1.37 and −1.30 GPa, which is a bulk modulus of 133 GPa.", "The r²SCAN gap changes by +21 meV when squeezed and by −20 meV when stretched, so dE/d ln V is −2.07 eV and dE/dP is 15.5 meV per GPa.", "The least direct gap changes by +24 meV when squeezed and by −24 meV when stretched, so its dE/d ln V is −2.42 eV and its dE/dP is 18.2 meV per GPa.", "The remaining notes are on the crystal's structure and ground state.", "In r²SCAN, a gap as narrow as this crystal's is often half the real one, or less."]}, "run_times": {"this_property": ["r²SCAN relaxation in a fixed cell, 3 runs (14 atoms, 6×6×6 k-mesh): from 4 s to 11 s (both of those: 3 steps) on 16 vCPUs, summing to 23 s.", "r²SCAN single point with band energies, 3 runs (14 atoms, 5×5×5 k-mesh, bands at 32 k-points): 14 s each on 4 vCPUs (Intel Xeon), summing to 42 s.", "Together these used 8.9 vCPU-minutes."]}}